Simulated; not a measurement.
{"formula": "ZrNb2Ga4", "space_group": "I4/mmm", "property": "Bader charges", "method": {"name": "r²SCAN, with Bader's analysis of the density", "program": "our DFT code", "known_error": "In our tests on over 100 crystals, our DFT code's and VASP's mean charges of an element differed by 0.01 e in the median, and by about 0.3 e at most, in perchlorates, where our DFT code's match a calculation with all the electrons."}, "notes": ["A Bader charge is not an oxidation state: in a salt it's usually smaller, and in an alloy it also counts how the atoms share the space.", "Our own script averages the atoms' charges, and gives any maximum of the density on a bond between two like atoms of a non-metal or metalloid to those atoms.", "Electrons between the atoms, as in an electride, count as an atom's unless the density has a maximum there."], "values": {"mean_charges_e": {"Zr": 1.45, "Nb": 0.64, "Ga": -0.68}, "mean_basin_volumes_Å3": {"Zr": 16.1, "Nb": 15.9, "Ga": 17.9}}, "structure": {"cell": {"a": 6.579, "c": 5.52}, "sites": [["Zr", "2a", 0, 0, 0], ["Nb", "4d", 0, 0.5, 0.25], ["Ga", "8h", 0.3041, 0.3041, 0]], "relaxed_in": "r²SCAN", "starting_structure": "a calculated one from the Alexandria database"}, "ground_state": {"method": "r²SCAN", "program": "our DFT code", "energy_above_hull_meV_per_atom": 10, "magnetic_order": "none"}, "run_times": {"this_property": ["Our DFT code, r²SCAN single point with Bader charges (7 atoms, 9×9×9 k-mesh): 18 s on 4 vCPUs (AMD EPYC)."]}}